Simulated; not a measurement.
{"formula": "PbO", "space_group": "Fmm2", "property": "electric field gradients and quadrupole couplings", "method": {"name": "r²SCAN+rVV10", "program": "dft", "known_error": "In our tests on 74 crystals, 83 quadrupole couplings of various elements lay typically 10% from the measured ones, and within 25% four times in five, though small ones can be far off."}, "notes": ["The gradients are for atoms at rest. Vzz is the tensor's principal value of largest size. A coupling is the size of eQVzz/h, for the isotope's tabulated quadrupole moment Q (Stone, IAEA, INDC(NDS)-0833, 2021).", "Spin–orbit coupling is left out, which can move the gradients at and beside Pb. In our tests it moved some heavy elements' by next to nothing, and Bi's in Bi₂Se₃ by over half.", "We haven't compared a gradient at Pb with measurement, so the known error doesn't cover it.", "The remaining notes are on the crystal's structure and ground state.", "The gap in r²SCAN+rVV10 is typically 20 to 30% too narrow, by our tests.", "With spin–orbit coupling a gap in r²SCAN+rVV10 is usually too narrow, so it needn't be nearer the real one than the gap without."], "caution": "The crystal's structure or ground state is in some doubt; see the notes after the results.", "structure": {"cell": {"a": 4.869, "b": 13.786, "c": 5.052}, "sites": [["Pb", "8c", 0, 0.1493, 0], ["O", "8c", 0, 0.1909, 0.447]], "relaxed_in": "r²SCAN+rVV10", "starting_structure": "a calculated one from the Open Quantum Materials Database"}, "values": {"sites": {"Pb": {"Vzz_1e21_V_per_m2": -45.3, "asymmetry": 0.15}, "O": {"Vzz_1e21_V_per_m2": 2.1, "asymmetry": 0.13, "Vzz_axis": "at 31° to its shortest bond (to Pb)", "isotope": "17O", "quadrupole_coupling_size_MHz": 1.3, "highest_NQR_line_MHz": 0.388}}}, "ground_state": {"method": "r²SCAN+rVV10", "program": "dft", "energy_above_hull_meV_per_atom": 69, "magnetic_order": "none"}, "notes_on_the_results": {"notes": ["Among the atoms of O, Vzz lies along 2 different directions.", "By Löwdin's projections, O's p orbital along the axis of Vzz holds 1.61 electrons, and the two across it 1.68 each on average. These counts move charge from anions to cations, so they compare only between sites with like neighbours, and to about 0.03 electron. In our tests an imbalance of under 0.2 electron followed the gradient poorly.", "The remaining notes are on the crystal's structure and ground state.", "The crystal lies 69 meV per atom above another structure of this formula, a measured one (COD 9012701) in space group P4/nmm."]}, "run_times": {"this_property": ["r²SCAN+rVV10 single point with electric field gradients (4 atoms, 432 k-points): 10 s on 4 vCPUs (AMD EPYC).", "r²SCAN+rVV10 single point (4 atoms, 432 k-points): 11 s on 4 vCPUs (AMD EPYC).", "Together these used 84 vCPU-seconds."]}}